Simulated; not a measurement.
{"material": "A free film of α-PbO₂-type (Pbcn) SnO2 with (100) faces, 6 layers of cations thick, at its crystal's own lattice, bare", "series": ["A free film of a compound in the phase α-PbO₂-type (Pbcn) with (100) faces, 6 layers of cations thick, at its crystal's own lattice, bare. What changes is the compound.", "A free film of SnO2, about 1.5 nm thick, at its crystal's own lattice, bare. What changes is the phase and its face.", "A free film of α-PbO₂-type (Pbcn) SnO2 with (100) faces, at its crystal's own lattice, bare. What changes is the thickness.", "A free film of α-PbO₂-type (Pbcn) SnO2 with (100) faces, 6 layers of cations thick, at its crystal's own lattice, with both faces ended alike. What changes is the ending."], "method": "Plane-wave PAW DFT in VASP 6.6.1, with static nuclei and a 600 eV cutoff, on a neutral periodic film of Sn12O24 with 14 Å of vacuum and a dipole correction. It was cut from the crystal's r²SCAN+rVV10 structure (indexed on a cell of 4.724, 5.730 and 5.230 Å at 90.0°, 90.0° and 90.0°), with a face of 5.230 × 5.730 Å at 90.0°. Energies are on a 2×3 k-mesh that is shifted off Γ. Levels are on a 4×4 one with Γ, which can miss a band's edge, and so are HSE06's energies, as differences from r²SCAN+rVV10's. One-shot HSE06 is HSE06's energy and levels on r²SCAN+rVV10's orbitals, without self-consistency. There is no vibrational energy, substrate or electrode. The learned potential PET-MAD, with an electrostatic term of ours, relaxed 188 arrangements of a face on 1 cut between the layers of cations, with the inside held, and then 10 whole films. With its steps, r²SCAN+rVV10 relaxed 1 structure. No larger cell was searched, and no other phase unless the film fell into it. Every atom was free, with no symmetry. The other functionals' values are single points on that structure and on its crystal's. By our own marks, a film keeps its phase if at most a twentieth of its middle layers' bonds break, as few are new, and as vectors they lie within 0.35 Å of the crystal's on average. A bond that moves by over 1.2 Å counts as broken.", "known_errors": ["r²SCAN+rVV10's bare surface energies, as means over Wulff shapes, against 17 measured on oxides, nearly all by calorimetry on powders: 28% off on average (our mark is 25%), and 7 are too large in size; the changes between them are 79% off (mark 50%), and 37 of 49 go the right way. This missed our marks. The measurements disagree too: monoclinic ZrO2 has 3.45 J/m² by its heat of solution (Radha et al., 2009), and 1.93 by that of adsorbing water (Drazin and Castro, 2015).", "r²SCAN+rVV10's shifts of the outer atoms, against 18 from diffraction on TiO2, Al2O3, MgO and ZnO: 64% off on average (our mark is 40%), and 12 are too large in size; 16 of 18 have the right sign. This missed our marks.", "The crystals' ionisation energies in HSE06, one-shot or self-consistent, against 9 from photoemission on oxides and GaN: 7% off on average (our mark is 10%), and 3 are too large in size; the changes between them are 71% off (mark 50%), and 24 of 27 go the right way. This missed our marks.", "A search with twice the effort, from another seed, found a lower form, by over 0.02 J/m², in 0 of 40 bare films that keep their phase. The largest gain was 0.00 J/m², or 0% of their mean surface energy.", "The records give the forms so found, but a film with no such start may have missed as much.", "In PBEsol, Quantum ESPRESSO's energies for each area differ from VASP's by 1.1% on average, in 82 of our bare films.", "On average over the 16 of our bare SnO2 films that had both, one-shot HSE06 differs from self-consistent HSE06 by 1.1% in the energy for each area, +0.05 eV (+0.6%) in the ionisation energy and +0.01 eV (+0.5%) in the gap."], "thickness_at_the_crystal's_density_nm": 1.42, "r²SCAN+rVV10_phase": "Of the 36 bonds that its middle has as cut, it has broken 0, and it has made 0 new. As vectors they lie 0.02 Å from the crystal's. The coordination there is 6.0. So it keeps its phase.", "energies": {"about": "The film's energy over that of its crystal, for the area of its two faces, so it's their mean.", "surface_energy_J_per_m2": {"r²SCAN+rVV10": 2.148, "r²SCAN": 1.918, "PBEsol": 1.721, "LDA": 1.941, "one-shot HSE06": 1.799, "spread_as_percent_of_the_main_value": 20}, "the_compound's_usual_phase": "rutile (P4₂/mnm)", "the_film's_energy_over_that_phase's_crystal_meV_per_cation": {"r²SCAN+rVV10": 710.8, "r²SCAN": 648.3, "PBEsol": 578.7, "LDA": 642.0, "one-shot HSE06": 620.3}, "its_own_crystal's_part_of_that_meV_per_cation": {"r²SCAN+rVV10": 41.3, "r²SCAN": 50.4, "PBEsol": 42.4, "LDA": 36.8, "one-shot HSE06": 59.5}}, "r²SCAN+rVV10_stress": {"about": "The film's stress beyond its crystal's, as the mean of its two faces. It's positive where a face would shrink, and x is along the cell's first axis.", "surface_stress_N_per_m": {"xx": -2.6, "yy": -1.14, "xy": 0.0}}, "levels_eV": {"the_top's_vacuum_over_the_bottom's": {"r²SCAN+rVV10": 0.0, "r²SCAN": 0.0, "PBEsol": 0.0, "LDA": 0.0}, "about_the_edges": "Against the vacuum beside each face. The film's own edges are its last filled and first empty levels, wherever in the film they lie. The crystal's edges are those of the bulk, placed by the mean potential at the middle layers' cations, so they leave out surface states and confinement.", "the_film's_own_edges": {"r²SCAN+rVV10": {"top": {"ionisation_energy": 8.29, "electron_affinity": 6.61}, "bottom": {"ionisation_energy": 8.29, "electron_affinity": 6.61}, "gap": 1.68}, "one-shot HSE06": {"top": {"ionisation_energy": 9.13, "electron_affinity": 6.42}, "bottom": {"ionisation_energy": 9.13, "electron_affinity": 6.42}, "gap": 2.71}}, "the_crystal's_edges": {"r²SCAN+rVV10": {"top": {"ionisation_energy": 8.93, "electron_affinity": 6.83}, "bottom": {"ionisation_energy": 8.93, "electron_affinity": 6.83}, "gap": 2.1}, "one-shot HSE06": {"top": {"ionisation_energy": 9.78, "electron_affinity": 6.61}, "bottom": {"ionisation_energy": 9.78, "electron_affinity": 6.61}, "gap": 3.17}}}, "r²SCAN+rVV10_structure": {"about": "Coordinations are Hoppe's effective ones, with their weighted bond lengths. An anion's charge is Bader's, with its hydrogens'. A face's anions are those down to 1.2 Å under its outer layer of cations.", "space_group_within_0.05_A": "Pca2_1", "its_cut_leaves_two_like_faces": true, "the_crystal": {"coordination": 6.0, "bond_A": 2.063, "bader_charge_e": 2.59, "anions": ["8 O on 3 cations at 2.07 Å, -1.30 e"]}, "layers_of_cations_from_the_top": {"coordination": [4.9, 5.9, 6.0, 6.0, 5.9, 4.9], "bond_A": [2.022, 2.06, 2.063, 2.063, 2.06, 2.022], "bader_charge_e": [2.44, 2.59, 2.6, 2.6, 2.59, 2.44]}, "spacings_between_them_A": [2.34, 2.355, 2.363, 2.355, 2.34], "their_changes_from_the_crystal's_percent": [-0.9, -0.3, 0.0, -0.3, -0.9], "each_face's_anions_and_any_foreign_ones_inside": {"top": ["2 O on 2 cations at 1.98 Å, -1.15 e", "4 O on 3 cations at 2.06 Å, -1.29 e"], "bottom": ["2 O on 2 cations at 1.98 Å, -1.15 e", "4 O on 3 cations at 2.06 Å, -1.29 e"]}, "cell_A": [[5.23, 0.0, 0.0], [0.0, 5.73, 0.0], [0.0, 0.0, 27.9]], "fractional_positions": {"O": "0.5768 0.3988 0.7498; 0.0768 0.6027 0.7498; 0.9375 0.3793 0.6697; 0.4375 0.6222 0.6697; 0.4188 0.1108 0.6676; 0.9187 0.8907 0.6676; 0.0749 0.1055 0.5872; 0.5749 0.8960 0.5872; 0.0766 0.6096 0.5815; 0.5766 0.3919 0.5815; 0.4193 0.6087 0.5035; 0.9193 0.3928 0.5035; 0.4193 0.1086 0.4965; 0.9193 0.8928 0.4965; 0.0766 0.1096 0.4185; 0.5766 0.8919 0.4185; 0.0749 0.6055 0.4128; 0.5749 0.3960 0.4128; 0.4187 0.6108 0.3324; 0.9187 0.3907 0.3324; 0.9375 0.8793 0.3303; 0.4375 0.1222 0.3303; 0.5768 0.8988 0.2502; 0.0767 0.1026 0.2502", "Sn": "0.2678 0.3684 0.7106; 0.7678 0.6330 0.7106; 0.2462 0.8425 0.6267; 0.7462 0.1589 0.6267; 0.2483 0.3364 0.5423; 0.7483 0.6650 0.5423; 0.7483 0.1650 0.4577; 0.2483 0.8364 0.4577; 0.7462 0.6589 0.3733; 0.2462 0.3425 0.3733; 0.2678 0.8684 0.2894; 0.7678 0.1330 0.2894"}}, "run_times": ["a crystal's r²SCAN+rVV10 relaxation in VASP, with steps from PET-MAD, 2 runs (6 to 12 atoms): 398 to 861 s each on 16 vCPUs (AMD EPYC).", "a search of the faces with the learned potential PET-MAD, 2 runs (36 atoms): 95 to 118 s each on 16 vCPUs (AMD EPYC).", "a film's r²SCAN+rVV10 relaxation in VASP, with steps from PET-MAD (36 atoms): 982 s on 16 vCPUs (AMD EPYC).", "a film's single points in VASP, in r²SCAN+rVV10, r²SCAN, PBEsol and the LDA, with Bader's charges by critic2 (36 atoms): 1,552 s on 16 vCPUs (AMD EPYC).", "a film's one-shot HSE06 single point in VASP, after one in r²SCAN+rVV10 (36 atoms): 2,318 s on 16 vCPUs (AMD EPYC).", "a crystal's single points in VASP, in r²SCAN+rVV10, r²SCAN, PBEsol and the LDA, with Bader's charges by critic2, 3 runs (6 to 12 atoms): 265 to 864 s each on 16 vCPUs (Intel Xeon).", "a crystal's one-shot HSE06 single point in VASP, after one in r²SCAN+rVV10, 3 runs (6 to 12 atoms): 343 to 793 s each on 16 vCPUs (AMD EPYC)."]}